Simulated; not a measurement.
{"material": "amorphous Zr₀.₉Hf₀.₁O₂ on 3C-SiC", "family": "amorphous insulators on silicon, germanium and other cubic channels", "design": {"channel": "3C-SiC", "host": "Zr", "guest": "Hf", "share": 0.1, "nitrogen": 0}, "what": "one periodic stack of amorphous Zr₀.₉Hf₀.₁O₂ and 3C-SiC(001), with two interfaces", "formula": "Hf3Zr24C60O74Si70", "method": "A stack is periodic, with two abrupt interfaces on 3C-SiC(001), and has no native oxide, interlayer, hydrogen or fixed charge. Both of the channel's faces end in Si. The insulator has just enough extra anions to take the electrons of the faces' cut bonds. The insulator was melted and quenched between the faces by the learned potential PET-MAD, with every mass set to 25 u, under restraints that keep the channel whole, its back bonds free of anions, the anions apart and the film unpolarised. Then r²SCAN relaxed it for up to about eight steps at one k-point, with the channel's inner planes held, and lined up the two sides by the potentials at their atoms. The insulator's edges are medians over 6 cells of the glass alone, which PET-MAD quenched and r²SCAN relaxed. They are from PBE0 with 1/ε∞ of exact exchange, in one snapshot of PET-MAD's zero-point and 300 K vibrations. The channel's edges are HSE06's at r²SCAN's lattice, with the valence edge raised as spin–orbit coupling raises r²SCAN's. The code is our DFT code, but for the channel's lattice and spin–orbit shift and the glass's ε∞, which are VASP's.", "check_against_measurements": {"summary": "This method failed its check, against internal photoemission from one group on 12 channels and photoemission from seven groups on silicon. Between channels, a change in the insulator's conduction edge over the channel's valence edge was 0.68 eV off (root mean square), where 0.5 was allowed and predicting no change gives 0.70. A change of insulator was 0.69 eV off for electrons, against 0.64, and 0.87 for holes, against 0.92. Without silica, both were about twice as far off as predicting no change. Against internal photoemission, the conduction edges of insulators other than silica lay 0.5 eV too low on silicon, on average, and 0.5 eV too high on germanium. Barriers for holes were 0.7 eV too high on average, and Al₂O₃'s and HfO₂'s on silicon 0.9 to 2.3 eV too high. Nine of the alloy channels weren't compared, SiGe among them. The channel's gap, which the barrier for electrons subtracts, is unchecked, as are the density, the permittivity and the bonds.", "properties": {}}, "caveats": ["The potential feels no long-range field, and it sets where the ions near the interface end up, and so the interface's dipole. Melting eight pairs again in r²SCAN moved their mean barriers by up to 0.7 eV, and the standard errors leave that out.", "A stack has a gap if r²SCAN gives it over 0.3 eV at its one k-point. The others are averaged in, and the mean is unsound if they are the majority.", "By our own rule, a cell is partly crystallised if its cations' strongest Bragg peak is over half a perfect crystal's. Glassy ones have 0.15 to 0.4 of it, and some lie between.", "The hybrid's gaps of these glasses can miss those of real films by about 2 eV either way. Silica's is 9.9 eV against a measured 8.9 (Afanas'ev and Stesmans, 2000)."], "this_stack": {"electron_barrier_ev": 2.341, "hole_barrier_ev": 1.016, "r2scan_gap_at_one_k_point_ev": 2.494}, "mean_of_all_stacks": {"electron_barrier_ev": 2.061, "hole_barrier_ev": 1.294, "percent_with_a_gap": 100.0}, "partly_crystallised": false, "strongest_bragg_peak_of_the_cations": 0.376, "mean_atom_of_the_channel_faces": {"bonds_to_insulator_anions": 2.05, "bonds_to_insulator_cations": 0.0, "bonds_along_the_face": 0.0, "share_with_under_four_bonds": 0.0}, "largest_force_left_ev_angstrom": 0.106, "quench_ps": 13.8, "structure_from_learned_potential": {"lattice_angstrom": [[8.708, 4.354, 0.0], [-4.354, 8.708, 0.0], [0.0, 0.0, 29.418]], "sites_fractional": [["Si", 0.9848, 0.9892, 0.4417], ["Si", 0.3244, 0.1214, 0.4569], ["Si", 0.1977, 0.4004, 0.4433], ["Si", 0.4973, 0.5004, 0.4429], ["Si", 0.409, 0.8146, 0.4561], ["Si", 0.7041, 0.8995, 0.4378], ["Si", 0.6186, 0.2049, 0.4411], ["Si", 0.9048, 0.2993, 0.4424], ["Si", 0.7939, 0.5969, 0.4425], ["Si", 0.0856, 0.6926, 0.4415], ["C", 0.2546, 0.2483, 0.4109], ["C", 0.3507, 0.9571, 0.4158], ["C", 0.4468, 0.6569, 0.4112], ["C", 0.5523, 0.3526, 0.4066], ["C", 0.6567, 0.0525, 0.4047], ["C", 0.7499, 0.7459, 0.4047], ["C", 0.8493, 0.4483, 0.4067], ["C", 0.9499, 0.1468, 0.4068], ["C", 0.0447, 0.8455, 0.4058], ["C", 0.1458, 0.5464, 0.4063], ["Si", 0.1043, 0.1975, 0.3715], ["Si", 0.2024, 0.9021, 0.3732], ["Si", 0.2994, 0.6025, 0.3714], ["Si", 0.4003, 0.2993, 0.3707], ["Si", 0.4978, 0.0011, 0.3719], ["Si", 0.5953, 0.7001, 0.3704], ["Si", 0.7002, 0.4009, 0.3692], ["Si", 0.803, 0.101, 0.3682], ["Si", 0.8988, 0.7975, 0.3682], ["Si", 0.9985, 0.4985, 0.3692], ["C", 0.15, 0.05, 0.333], ["C", 0.45, 0.15, 0.333], ["C", 0.35, 0.45, 0.333], ["C", 0.65, 0.55, 0.333], ["C", 0.55, 0.85, 0.333], ["C", 0.85, 0.95, 0.333], ["C", 0.75, 0.25, 0.333], ["C", 0.05, 0.35, 0.333], ["C", 0.95, 0.65, 0.333], ["C", 0.25, 0.75, 0.333], ["Si", 0.0, 0.0, 0.296], ["Si", 0.3, 0.1, 0.296], ["Si", 0.2, 0.4, 0.296], ["Si", 0.5, 0.5, 0.296], ["Si", 0.4, 0.8, 0.296], ["Si", 0.7, 0.9, 0.296], ["Si", 0.6, 0.2, 0.296], ["Si", 0.9, 0.3, 0.296], ["Si", 0.8, 0.6, 0.296], ["Si", 0.1, 0.7, 0.296], ["C", 0.25, 0.25, 0.259], ["C", 0.35, 0.95, 0.259], ["C", 0.45, 0.65, 0.259], ["C", 0.55, 0.35, 0.259], ["C", 0.65, 0.05, 0.259], ["C", 0.75, 0.75, 0.259], ["C", 0.85, 0.45, 0.259], ["C", 0.95, 0.15, 0.259], ["C", 0.05, 0.85, 0.259], ["C", 0.15, 0.55, 0.259], ["Si", 0.1, 0.2, 0.222], ["Si", 0.2, 0.9, 0.222], ["Si", 0.3, 0.6, 0.222], ["Si", 0.4, 0.3, 0.222], ["Si", 0.5, 1.0, 0.222], ["Si", 0.6, 0.7, 0.222], ["Si", 0.7, 0.4, 0.222], ["Si", 0.8, 0.1, 0.222], ["Si", 0.9, 0.8, 0.222], ["Si", 1.0, 0.5, 0.222], ["C", 0.15, 0.05, 0.185], ["C", 0.45, 0.15, 0.185], ["C", 0.35, 0.45, 0.185], ["C", 0.65, 0.55, 0.185], ["C", 0.55, 0.85, 0.185], ["C", 0.85, 0.95, 0.185], ["C", 0.75, 0.25, 0.185], ["C", 0.05, 0.35, 0.185], ["C", 0.95, 0.65, 0.185], ["C", 0.25, 0.75, 0.185], ["Si", 0.0, 0.0, 0.148], ["Si", 0.3, 0.1, 0.148], ["Si", 0.2, 0.4, 0.148], ["Si", 0.5, 0.5, 0.148], ["Si", 0.4, 0.8, 0.148], ["Si", 0.7, 0.9, 0.148], ["Si", 0.6, 0.2, 0.148], ["Si", 0.9, 0.3, 0.148], ["Si", 0.8, 0.6, 0.148], ["Si", 0.1, 0.7, 0.148], ["C", 0.25, 0.25, 0.111], ["C", 0.35, 0.95, 0.111], ["C", 0.45, 0.65, 0.111], ["C", 0.55, 0.35, 0.111], ["C", 0.65, 0.05, 0.111], ["C", 0.75, 0.75, 0.111], ["C", 0.85, 0.45, 0.111], ["C", 0.95, 0.15, 0.111], ["C", 0.05, 0.85, 0.111], ["C", 0.15, 0.55, 0.111], ["Si", 0.0999, 0.2, 0.0702], ["Si", 0.2013, 0.9026, 0.0734], ["Si", 0.3002, 0.595, 0.0755], ["Si", 0.3968, 0.2959, 0.073], ["Si", 0.4997, 0.0001, 0.0747], ["Si", 0.599, 0.7026, 0.0763], ["Si", 0.6988, 0.4028, 0.0755], ["Si", 0.8028, 0.1034, 0.0737], ["Si", 0.8992, 0.8055, 0.0758], ["Si", 0.9981, 0.5015, 0.075], ["C", 0.1545, 0.052, 0.0296], ["C", 0.45, 0.1464, 0.0356], ["C", 0.3444, 0.4441, 0.0353], ["C", 0.6467, 0.5549, 0.0397], ["C", 0.5516, 0.8494, 0.0389], ["C", 0.8535, 0.9538, 0.0369], ["C", 0.7499, 0.2568, 0.0368], ["C", 0.0438, 0.3562, 0.0335], ["C", 0.947, 0.655, 0.0405], ["C", 0.2524, 0.745, 0.0411], ["Si", 0.004, 0.9767, 0.9956], ["Si", 0.3248, 0.0719, 0.9916], ["Si", 0.1876, 0.4188, 0.9958], ["Si", 0.4994, 0.4994, 0.0039], ["Si", 0.4038, 0.7824, 0.0052], ["Si", 0.6986, 0.9076, 0.0033], ["Si", 0.6005, 0.2007, 0.0019], ["Si", 0.8832, 0.3352, 0.9991], ["Si", 0.7916, 0.6262, 0.0061], ["Si", 0.1015, 0.6995, 0.0068], ["Zr", 0.0695, 0.9302, 0.7484], ["O", 0.3999, 0.9711, 0.7349], ["O", 0.0309, 0.611, 0.6313], ["O", 0.1801, 0.048, 0.7869], ["O", 0.0112, 0.8733, 0.5507], ["Zr", 0.2033, 0.5528, 0.7837], ["Zr", 0.8684, 0.1311, 0.8949], ["O", 0.3876, 0.8414, 0.5137], ["O", 0.6455, 0.2224, 0.8993], ["O", 0.5809, 0.3125, 0.5621], ["O", 0.3427, 0.2064, 0.8545], ["O", 0.1352, 0.0268, 0.606], ["O", 0.05, 0.3475, 0.47], ["Zr", 0.3748, 0.3029, 0.5757], ["O", 0.8651, 0.2739, 0.9491], ["O", 0.3899, 0.5764, 0.7351], ["O", 0.8017, 0.6437, 0.5434], ["O", 0.5207, 0.0789, 0.8148], ["Zr", 0.1862, 0.3101, 0.8804], ["O", 0.2218, 0.7275, 0.4716], ["Zr", 0.6467, 0.5273, 0.5693], ["O", 0.8186, 0.3946, 0.721], ["O", 0.1571, 0.4873, 0.717], ["O", 0.6567, 0.5551, 0.6356], ["O", 0.831, 0.4928, 0.9746], ["Zr", 0.6771, 0.7496, 0.6514], ["O", 0.9776, 0.1175, 0.72], ["O", 0.7582, 0.9998, 0.8601], ["O", 0.3704, 0.1386, 0.9433], ["O", 0.4511, 0.6415, 0.9773], ["Zr", 0.3511, 0.1556, 0.7788], ["O", 0.4904, 0.8816, 0.8898], ["O", 0.1059, 0.0221, 0.4759], ["O", 0.2805, 0.1601, 0.5105], ["O", 0.4073, 0.1086, 0.6046], ["O", 0.3463, 0.4535, 0.4701], ["O", 0.4277, 0.5221, 0.5554], ["O", 0.7862, 0.2083, 0.7851], ["Zr", 0.0823, 0.145, 0.6598], ["Zr", 0.5384, 0.7175, 0.8554], ["O", 0.6312, 0.1996, 0.6503], ["Zr", 0.4919, 0.0872, 0.8854], ["O", 0.1523, 0.2829, 0.5764], ["Zr", 0.2854, 0.6605, 0.5389], ["Zr", 0.716, 0.4112, 0.9125], ["O", 0.9003, 0.1431, 0.5451], ["O", 0.3774, 0.672, 0.8189], ["O", 0.8505, 0.6942, 0.6972], ["O", 0.0586, 0.8286, 0.9765], ["O", 0.5981, 0.7533, 0.5801], ["Zr", 0.8321, 0.41, 0.7942], ["Hf", 0.74, 0.1908, 0.5867], ["O", 0.7457, 0.7633, 0.9766], ["Zr", 0.783, 0.1915, 0.7007], ["O", 0.5794, 0.8502, 0.469], ["Zr", 0.4675, 0.919, 0.5784], ["Zr", 0.471, 0.0883, 0.6775], ["Zr", 0.9723, 0.5178, 0.6935], ["O", 0.1442, 0.57, 0.976], ["Hf", 0.7089, 0.0209, 0.7927], ["O", 0.6463, 0.5454, 0.4709], ["O", 0.0416, 0.1805, 0.8666], ["O", 0.1552, 0.4794, 0.8466], ["O", 0.9506, 0.0361, 0.9484], ["O", 0.0935, 0.9092, 0.68], ["O", 0.9396, 0.6475, 0.467], ["O", 0.6543, 0.0084, 0.5613], ["O", 0.275, 0.7834, 0.5937], ["O", 0.1939, 0.3328, 0.9498], ["Zr", 0.8027, 0.844, 0.5498], ["O", 0.0219, 0.3525, 0.6533], ["O", 0.8403, 0.9381, 0.4703], ["O", 0.6055, 0.5706, 0.8978], ["O", 0.5617, 0.3577, 0.9755], ["O", 0.8732, 0.1372, 0.6391], ["O", 0.489, 0.1562, 0.4707], ["O", 0.2815, 0.3515, 0.7756], ["O", 0.8777, 0.8795, 0.7767], ["Zr", 0.0178, 0.4416, 0.5875], ["O", 0.8211, 0.3913, 0.5807], ["O", 0.9627, 0.5654, 0.772], ["O", 0.6494, 0.0526, 0.9757], ["O", 0.6105, 0.817, 0.7982], ["O", 0.1949, 0.7608, 0.7604], ["O", 0.6722, 0.0323, 0.7231], ["O", 0.1171, 0.5583, 0.5428], ["O", 0.6027, 0.7353, 0.7178], ["O", 0.8439, 0.8377, 0.6176], ["Hf", 0.7687, 0.7085, 0.7594], ["O", 0.267, 0.1808, 0.6919], ["O", 0.5186, 0.8999, 0.6474], ["Zr", 0.4233, 0.7728, 0.7544], ["Zr", 0.0688, 0.8216, 0.6173], ["O", 0.353, 0.9116, 0.9761], ["O", 0.8455, 0.3822, 0.8635], ["O", 0.3667, 0.3859, 0.6362], ["Zr", 0.091, 0.0915, 0.5422], ["Zr", 0.351, 0.394, 0.704], ["O", 0.7596, 0.2538, 0.4689], ["O", 0.489, 0.2492, 0.7282], ["O", 0.6951, 0.5564, 0.8007]]}, "structure_after_r2scan": {"lattice_angstrom": [[8.708, 4.354, 0.0], [-4.354, 8.708, 0.0], [0.0, 0.0, 29.418]], "sites_fractional": [["Si", 0.99, 0.9899, 0.4407], ["Si", 0.318, 0.1205, 0.4561], ["Si", 0.1975, 0.4003, 0.4425], ["Si", 0.4984, 0.4997, 0.4419], ["Si", 0.4122, 0.8151, 0.4552], ["Si", 0.7073, 0.8997, 0.4373], ["Si", 0.6164, 0.2034, 0.4406], ["Si", 0.9037, 0.2986, 0.4416], ["Si", 0.7957, 0.5966, 0.4419], ["Si", 0.0879, 0.692, 0.4406], ["C", 0.2533, 0.2482, 0.4101], ["C", 0.3507, 0.9565, 0.4152], ["C", 0.4477, 0.657, 0.4107], ["C", 0.552, 0.3514, 0.4061], ["C", 0.6574, 0.0521, 0.4044], ["C", 0.7515, 0.7459, 0.4044], ["C", 0.8493, 0.4478, 0.4061], ["C", 0.9503, 0.1464, 0.4063], ["C", 0.0468, 0.8454, 0.4052], ["C", 0.147, 0.5462, 0.4055], ["Si", 0.1039, 0.1978, 0.3713], ["Si", 0.2035, 0.9019, 0.373], ["Si", 0.3002, 0.6024, 0.3713], ["Si", 0.3999, 0.2989, 0.3707], ["Si", 0.4981, 0.0009, 0.3722], ["Si", 0.5964, 0.7003, 0.3706], ["Si", 0.7001, 0.4005, 0.3693], ["Si", 0.8031, 0.1009, 0.3682], ["Si", 0.9, 0.7975, 0.3683], ["Si", 0.9987, 0.4986, 0.3692], ["C", 0.15, 0.05, 0.333], ["C", 0.45, 0.15, 0.333], ["C", 0.35, 0.45, 0.333], ["C", 0.65, 0.55, 0.333], ["C", 0.55, 0.85, 0.333], ["C", 0.85, 0.95, 0.333], ["C", 0.75, 0.25, 0.333], ["C", 0.05, 0.35, 0.333], ["C", 0.95, 0.65, 0.333], ["C", 0.25, 0.75, 0.333], ["Si", 0.0, 0.0, 0.296], ["Si", 0.3, 0.1, 0.296], ["Si", 0.2, 0.4, 0.296], ["Si", 0.5, 0.5, 0.296], ["Si", 0.4, 0.8, 0.296], ["Si", 0.7, 0.9, 0.296], ["Si", 0.6, 0.2, 0.296], ["Si", 0.9, 0.3, 0.296], ["Si", 0.8, 0.6, 0.296], ["Si", 0.1, 0.7, 0.296], ["C", 0.25, 0.25, 0.259], ["C", 0.35, 0.95, 0.259], ["C", 0.45, 0.65, 0.259], ["C", 0.55, 0.35, 0.259], ["C", 0.65, 0.05, 0.259], ["C", 0.75, 0.75, 0.259], ["C", 0.85, 0.45, 0.259], ["C", 0.95, 0.15, 0.259], ["C", 0.05, 0.85, 0.259], ["C", 0.15, 0.55, 0.259], ["Si", 0.1, 0.2, 0.222], ["Si", 0.2, 0.9, 0.222], ["Si", 0.3, 0.6, 0.222], ["Si", 0.4, 0.3, 0.222], ["Si", 0.5, 1.0, 0.222], ["Si", 0.6, 0.7, 0.222], ["Si", 0.7, 0.4, 0.222], ["Si", 0.8, 0.1, 0.222], ["Si", 0.9, 0.8, 0.222], ["Si", 1.0, 0.5, 0.222], ["C", 0.15, 0.05, 0.185], ["C", 0.45, 0.15, 0.185], ["C", 0.35, 0.45, 0.185], ["C", 0.65, 0.55, 0.185], ["C", 0.55, 0.85, 0.185], ["C", 0.85, 0.95, 0.185], ["C", 0.75, 0.25, 0.185], ["C", 0.05, 0.35, 0.185], ["C", 0.95, 0.65, 0.185], ["C", 0.25, 0.75, 0.185], ["Si", 0.0, 0.0, 0.148], ["Si", 0.3, 0.1, 0.148], ["Si", 0.2, 0.4, 0.148], ["Si", 0.5, 0.5, 0.148], ["Si", 0.4, 0.8, 0.148], ["Si", 0.7, 0.9, 0.148], ["Si", 0.6, 0.2, 0.148], ["Si", 0.9, 0.3, 0.148], ["Si", 0.8, 0.6, 0.148], ["Si", 0.1, 0.7, 0.148], ["C", 0.25, 0.25, 0.111], ["C", 0.35, 0.95, 0.111], ["C", 0.45, 0.65, 0.111], ["C", 0.55, 0.35, 0.111], ["C", 0.65, 0.05, 0.111], ["C", 0.75, 0.75, 0.111], ["C", 0.85, 0.45, 0.111], ["C", 0.95, 0.15, 0.111], ["C", 0.05, 0.85, 0.111], ["C", 0.15, 0.55, 0.111], ["Si", 0.1001, 0.1997, 0.07], ["Si", 0.2016, 0.9021, 0.0729], ["Si", 0.3002, 0.5956, 0.0752], ["Si", 0.3969, 0.2958, 0.0727], ["Si", 0.4995, 0.9997, 0.0741], ["Si", 0.5991, 0.7019, 0.0759], ["Si", 0.699, 0.4024, 0.0751], ["Si", 0.8029, 0.1029, 0.0734], ["Si", 0.8995, 0.8049, 0.0754], ["Si", 0.998, 0.5015, 0.0747], ["C", 0.1545, 0.0517, 0.029], ["C", 0.4493, 0.1463, 0.0347], ["C", 0.3449, 0.4447, 0.0353], ["C", 0.647, 0.5541, 0.0392], ["C", 0.5512, 0.8485, 0.0385], ["C", 0.8534, 0.9532, 0.0365], ["C", 0.7501, 0.2562, 0.0364], ["C", 0.044, 0.356, 0.0335], ["C", 0.9471, 0.6545, 0.0401], ["C", 0.2524, 0.7448, 0.0404], ["Si", 0.004, 0.9762, 0.995], ["Si", 0.3239, 0.0714, 0.9902], ["Si", 0.1885, 0.4191, 0.996], ["Si", 0.4994, 0.4992, 0.0034], ["Si", 0.4037, 0.7821, 0.0044], ["Si", 0.6989, 0.9059, 0.0029], ["Si", 0.6008, 0.1993, 0.0014], ["Si", 0.8845, 0.3337, 0.9987], ["Si", 0.792, 0.6251, 0.0055], ["Si", 0.1013, 0.699, 0.006], ["Zr", 0.0809, 0.9292, 0.7464], ["O", 0.4135, 0.9705, 0.7329], ["O", 0.0405, 0.6008, 0.6301], ["O", 0.1922, 0.0509, 0.7836], ["O", 0.0246, 0.8597, 0.5489], ["Zr", 0.2145, 0.5493, 0.7824], ["Zr", 0.8765, 0.1312, 0.8936], ["O", 0.3915, 0.8357, 0.5131], ["O", 0.6467, 0.2142, 0.8992], ["O", 0.5887, 0.306, 0.5614], ["O", 0.3501, 0.2031, 0.8519], ["O", 0.1545, 0.0088, 0.6041], ["O", 0.0492, 0.3471, 0.468], ["Zr", 0.3837, 0.2978, 0.5735], ["O", 0.8688, 0.2722, 0.9486], ["O", 0.3989, 0.5798, 0.7288], ["O", 0.8036, 0.6434, 0.5378], ["O", 0.533, 0.0781, 0.8136], ["Zr", 0.1976, 0.3049, 0.8814], ["O", 0.2209, 0.7246, 0.4718], ["Zr", 0.6576, 0.5227, 0.5667], ["O", 0.8227, 0.3962, 0.7218], ["O", 0.1661, 0.4808, 0.7163], ["O", 0.6814, 0.5494, 0.6329], ["O", 0.8313, 0.4913, 0.974], ["Zr", 0.6902, 0.7441, 0.6503], ["O", 0.9922, 0.1141, 0.7167], ["O", 0.7764, 0.9977, 0.857], ["O", 0.3661, 0.1348, 0.9406], ["O", 0.4512, 0.6409, 0.9766], ["Zr", 0.3644, 0.1561, 0.7774], ["O", 0.5016, 0.8759, 0.8854], ["O", 0.1169, 0.0248, 0.4732], ["O", 0.2792, 0.1679, 0.5105], ["O", 0.421, 0.1053, 0.6024], ["O", 0.3474, 0.4531, 0.4682], ["O", 0.443, 0.5178, 0.5511], ["O", 0.8014, 0.2065, 0.7831], ["Zr", 0.0975, 0.1385, 0.6554], ["Zr", 0.5523, 0.7092, 0.8523], ["O", 0.6473, 0.1985, 0.6483], ["Zr", 0.494, 0.0811, 0.8842], ["O", 0.1522, 0.2589, 0.5834], ["Zr", 0.2926, 0.65, 0.5374], ["Zr", 0.7172, 0.4036, 0.9128], ["O", 0.9075, 0.1239, 0.542], ["O", 0.3925, 0.6638, 0.815], ["O", 0.8645, 0.6944, 0.6963], ["O", 0.0588, 0.828, 0.9758], ["O", 0.6082, 0.7478, 0.5801], ["Zr", 0.8422, 0.4081, 0.7945], ["Hf", 0.7496, 0.1828, 0.5843], ["O", 0.7461, 0.7623, 0.976], ["Zr", 0.8019, 0.192, 0.6982], ["O", 0.5808, 0.8514, 0.4675], ["Zr", 0.4741, 0.9106, 0.5788], ["Zr", 0.4867, 0.0876, 0.676], ["Zr", 0.9799, 0.5148, 0.6939], ["O", 0.1435, 0.569, 0.9755], ["Hf", 0.7206, 0.0211, 0.7909], ["O", 0.6473, 0.5442, 0.469], ["O", 0.0535, 0.1768, 0.8669], ["O", 0.163, 0.4686, 0.8443], ["O", 0.9515, 0.0346, 0.9476], ["O", 0.1065, 0.9047, 0.6783], ["O", 0.9428, 0.6458, 0.4652], ["O", 0.662, 0.0009, 0.5599], ["O", 0.2849, 0.7666, 0.5931], ["O", 0.1995, 0.332, 0.9503], ["Zr", 0.8135, 0.8415, 0.5485], ["O", 0.014, 0.3451, 0.6553], ["O", 0.8458, 0.9372, 0.469], ["O", 0.6104, 0.5633, 0.8963], ["O", 0.5607, 0.3567, 0.9747], ["O", 0.8872, 0.1269, 0.6351], ["O", 0.4848, 0.1546, 0.4692], ["O", 0.3016, 0.354, 0.7733], ["O", 0.8876, 0.8794, 0.7738], ["Zr", 0.0266, 0.4281, 0.5888], ["O", 0.8334, 0.3822, 0.5741], ["O", 0.9722, 0.5623, 0.7713], ["O", 0.649, 0.0503, 0.9755], ["O", 0.6214, 0.8164, 0.7958], ["O", 0.2057, 0.7587, 0.7592], ["O", 0.6868, 0.035, 0.7204], ["O", 0.1387, 0.5251, 0.5424], ["O", 0.6166, 0.7304, 0.7162], ["O", 0.8569, 0.8292, 0.616], ["Hf", 0.7807, 0.707, 0.7585], ["O", 0.28, 0.1796, 0.6875], ["O", 0.5304, 0.8961, 0.6466], ["Zr", 0.434, 0.7711, 0.7517], ["Zr", 0.0798, 0.8115, 0.617], ["O", 0.3552, 0.911, 0.9747], ["O", 0.846, 0.3673, 0.8634], ["O", 0.3715, 0.3879, 0.6327], ["Zr", 0.0995, 0.0783, 0.5419], ["Zr", 0.3613, 0.3937, 0.7013], ["O", 0.7583, 0.2526, 0.4678], ["O", 0.499, 0.2483, 0.7255], ["O", 0.7068, 0.5587, 0.8022]]}, "definitions": "The barrier for holes is the channel's valence edge less the insulator's, and that for electrons is the insulator's conduction edge less the channel's. By our own rule, the glass's valence edge passes over one filled level for every 20 anions, which in oxides usually puts it 0.2 to 0.7 eV under the highest, and with nitrogen can put it further. Its conduction edge passes over up to as many empty levels that are spread over fewer than ten atoms.", "run_times": ["r²SCAN and HSE06 on the channel's crystal in our DFT code (8 atoms): 9 s on 16 vCPUs (AMD EPYC).", "melt, quench and vibrations of the glass with PET-MAD, 6 runs (99 atoms): 2,124 to 2,845 s each on 4 vCPUs (AMD EPYC).", "r²SCAN relaxation of the glass in our DFT code, 6 runs (99 atoms): 138 to 307 s each on 16 vCPUs (AMD EPYC).", "levels of the glass in our DFT code, once with HSE06 and twice with dielectric-dependent PBE0, 6 runs (99 atoms): 221 to 571 s each on 16 vCPUs (AMD EPYC, Intel Xeon).", "melt and quench of the insulator on the channel with PET-MAD, 10 runs (231 atoms): 583 to 1,008 s each on 16 vCPUs (AMD EPYC, Intel Xeon).", "r²SCAN relaxation of the stack in our DFT code, 10 runs (231 atoms): 74 to 255 s each on 16 vCPUs (AMD EPYC, Intel Xeon)."]}